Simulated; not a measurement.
{"formula": "AgMg2AlTe4", "space_group": "I-42m", "property": "thermal expansion", "method": {"name": "the quasi-harmonic approximation to first order (Grüneisen's relation), by finite displacements in r²SCAN+rVV10", "program": "The DFT code for the forces and stresses, with our own scripts for the phonons and their sums", "known_error": "In our test of r²SCAN on 31 insulators without moments, mostly simple and all bonded in three dimensions, which left out unsettled results, the mean coefficient near 300 K was typically 9% from the measured one, and nine in ten were within 20%."}, "notes": ["Wavevectors q are in the reciprocal axes of the conventional cell.", "The values leave out spin–orbit coupling.", "The remaining notes are on the crystal's structure and ground state.", "r²SCAN+rVV10 puts Cu's and Ag's filled d levels too high, so such a compound's gap is typically 0.6 to 1.1 eV too narrow, and can close.", "With spin–orbit coupling a gap in r²SCAN+rVV10 is usually too narrow, so it needn't be nearer the real one than the gap without."], "values": {"mean_linear_expansion_at_300_K_1e-6_per_K": null}, "structure": {"cell": {"a": 6.402, "c": 12.414}, "sites": [["Ag", "2a", 0, 0, 0], ["Mg", "4d", 0, 0.5, 0.25], ["Al", "2b", 0, 0, 0.5], ["Te", "8i", 0.2378, 0.2378, 0.3794]], "relaxed_in": "r²SCAN+rVV10", "starting_structure": "a calculated one from the Alexandria database"}, "ground_state": {"method": "r²SCAN+rVV10", "program": "dft", "energy_above_hull_meV_per_atom": 6, "magnetic_order": "none"}, "notes_on_the_results": {"notes": ["The expansion isn't settled, since its modes vary too much over the zone: a set of wavevectors and a finer one give mean linear coefficients of 5.8 and 5.9 × 10⁻⁶/K, and differ by up to 2.1 along an axis. The numbers that follow may be far off, and aren't counted as results. The phonons are frozen waves at 3 special wavevectors, in supercells of up to 32 atoms, with the crystal pulled and pushed by up to 0.8%. As a check, another set that samples the zone more coarsely (3 special wavevectors, in supercells of up to 32 atoms) gives a mean coefficient of 5.8 × 10⁻⁶/K and a mean Grüneisen parameter of 0.61, both at 300 K. Along an axis the two sets' coefficients differ by up to 2.1 × 10⁻⁶/K. Both sets were chosen by the learned potentials PET-OMAD and PET-MAD, which give 5.4 and 7.5 × 10⁻⁶/K for the mean coefficient at 300 K, on structures that the potentials relaxed and DFT didn't.", "At 300 K the mean linear coefficient is 5.9 × 10⁻⁶/K: 10.0 across c and −2.1 along c. The mean coefficient is 2.2 at 100 K, 5.1 at 200 K, 6.3 at 400 K, 6.4 at 500 K, 6.6 at 700 K, 6.7 at 1000 K and 6.7 at 1300 K, and averages 6.5 from 300 to 1000 K. The modes and the stiffness are kept as at 0 K, so above 300 K a real crystal's coefficient usually rises further than these do.", "At 300 K the coefficient is the mean Grüneisen parameter, 0.62, times the heat capacity, 1.22 J/(K cm³), over three times the bulk modulus, 42.6 GPa by Reuss's bound, all at the volume that zero-point motion gives at 0 K. The first two multiply to the thermal pressure coefficient, by which the pressure rises at fixed volume: 0.76 MPa/K. The full quasi-harmonic approximation, which lets the crystal soften as it swells and here, as a simplification, takes each frequency as a straight line in the strain, gives 6.2 × 10⁻⁶/K, and in insulators tends to overshoot.", "The lowest third of the modes, at 50 cm⁻¹ on average and with 68% of their kinetic energy on Te, have a Grüneisen parameter of −1.02, and add −3.4 × 10⁻⁶/K to the mean coefficient. For the middle third (131 cm⁻¹, 70% on Te) those are 1.58 and 5.2, and for the highest (275 cm⁻¹, 55% on Mg) 1.44 and 4.2. In the coarser set of wavevectors the parameters differ from these by up to 0.06, and the frequencies by up to 1%.", "Modes with a negative Grüneisen parameter, which stiffen as the crystal swells, take 3.5 × 10⁻⁶/K from the mean coefficient, which is 37% of what the rest adds. In the coarser set that share is 39%. They lie at 46 cm⁻¹ on average, with 66% of their kinetic energy on Te.", "If the cell were held, the thermal pressure would grow by 0.83 across c and 0.62 along c, in MPa/K. The compliances that turn that into strain, at the volume of 0 K, are S₁₁ + S₁₂ = 24.7, S₁₃ = −17.0 and S₃₃ = 42.3 per TPa.", "Zero-point motion changes the static crystal's volume by +0.40%, and warming to 300 K by a further +0.28%, which makes 32.02 Å³ per atom. That takes the bulk modulus from the static crystal's 43.3 GPa to 42.2. The heat capacity at 300 K is 23.5 J/(K·mol of atoms) at constant volume, and 23.6 at constant pressure.", "The calculated modes' frequencies follow, in cm⁻¹ at the volume of 0 K, with each one's Grüneisen parameter under an even pressure in brackets. At q = (1/4, 0, 1/4), which stands for 25.0% of the zone: 22 (−1.08), 28 (−0.85), 40 (−1.06), 42 (−1.93), 51 (0.05), 58 (−0.13), 65 (−0.88), 77 (−0.70), 81 (−0.70), 108 (1.80), 110 (2.14), 117 (1.45), 125 (1.90), 128 (1.95), 139 (1.26), 240 (1.90), 244 (1.82), 248 (1.75), 250 (1.71), 252 (1.61), 267 (1.38), 305 (1.10), 308 (1.09), 324 (0.99). At q = (1/4, 0, 3/4), which stands for 25.0% of the zone: 31 (−1.29), 35 (−1.46), 42 (−0.84), 49 (−1.17), 50 (−1.39), 57 (−1.67), 67 (−0.82), 71 (−0.77), 85 (0.83), 104 (1.40), 112 (2.51), 114 (1.61), 123 (1.58), 127 (2.09), 138 (1.45), 239 (1.92), 244 (1.81), 245 (1.80), 250 (1.71), 252 (1.72), 276 (1.21), 307 (1.08), 316 (1.04), 322 (1.00). At q = (1/2, 1/4, 1/4), which stands for 50.0% of the zone: 32 (−2.10), 37 (−1.25), 40 (−0.85), 46 (−1.23), 51 (−1.17), 55 (−0.73), 63 (−0.56), 75 (−0.37), 95 (1.19), 104 (1.68), 109 (1.83), 114 (1.10), 123 (1.80), 128 (1.98), 139 (1.43), 243 (1.82), 245 (1.79), 248 (1.68), 249 (1.66), 252 (1.72), 265 (1.41), 305 (1.10), 312 (1.08), 321 (1.01).", "In DFT the crystal has no imaginary mode at the wavevectors that were calculated for these numbers, near the volume that zero-point motion gives it. It is stable throughout the zone in the learned potentials PET-OMAD, PET-MAD and PET-OMat, on structures that the potentials relaxed and DFT didn't. Left out are defects, melting and other changes of phase, and any anharmonicity beyond the modes' shift with strain.", "A separate calculation of its harmonic spectrum, by frozen waves, found no imaginary mode at its own wavevectors."]}, "run_times": {"this_property": ["The learned potential PET-OMAD, relaxation, and quasi-harmonic phonons in supercells (8-atom unit cell): 88 s on 4 vCPUs (Intel Xeon).", "The learned potential PET-MAD, relaxation, and quasi-harmonic phonons in supercells (8-atom unit cell): 2.3 min on 4 vCPUs (Intel Xeon).", "The learned potential PET-OMat, relaxation, and quasi-harmonic phonons in supercells (8-atom unit cell): 80 s on 4 vCPUs (Intel Xeon).", "r²SCAN+rVV10 single point, 14 runs (8 atoms, 5×5×5 k-mesh): 14 to 32 s each on 4 vCPUs (Intel Xeon), summing to 5.1 min.", "r²SCAN+rVV10 single point, 252 runs (32 atoms): from 19 s (24 k-points) to 2.1 min (36 k-points) on 16 vCPUs, summing to 4.2 h.", "Together these used 69 vCPU-hours."]}}